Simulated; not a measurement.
{"formula": "La2Pd2Zn15", "space_group": "R-3m", "property": "electric field gradients and quadrupole couplings", "method": {"name": "r²SCAN", "program": "our DFT code", "known_error": "In our tests on 74 crystals, 83 quadrupole couplings of various elements lay typically 10% from the measured ones, and within 25% four times in five, though small ones can be far off."}, "notes": ["The gradients are for atoms at rest. Vzz is the tensor's principal value of largest size. A coupling is the size of eQVzz/h, for the isotope's tabulated quadrupole moment Q (Stone, IAEA, INDC(NDS)-0833, 2021). A site's number counts its element's sites in the structure's order.", "The gradient at Pd is what is left of large parts that cancel. In our repeats of gradients over 0.3 × 10²¹ V/m² that passed our other checks, our DFT code's and VASP's sizes differed by over a quarter at 3 of 36 sites of Pd and 12 of 55 of Pt."], "caution": "Some of these results are doubtful; see the notes after them.", "structure": {"cell": {"a": 9.037, "c": 13.166}, "sites": [["La", "6c", 0, 0, 0.339], ["Pd", "6c", 0, 0, 0.1091], ["Zn", "9d", 0.5, 0, 0.5], ["Zn", "18f", 0.282, 0, 0], ["Zn", "18h", 0.1658, 0.8342, 0.4891]], "relaxed_in": "r²SCAN", "starting_structure": "a calculated one from the Alexandria database"}, "values": {"sites": {"La": {"Vzz_1e21_V_per_m2": -2.12, "asymmetry": 0.0, "Vzz_axis": "along c (towards a neighbouring Pd)", "isotope": "139La", "quadrupole_coupling_size_MHz": 10.6, "highest_NQR_line_MHz": 2.26}, "Pd": {"Vzz_1e21_V_per_m2": 3.13, "asymmetry": 0.0, "isotope": "105Pd", "quadrupole_coupling_size_MHz": 50.0, "highest_NQR_line_MHz": 15.0}, "Zn1": {"Vzz_1e21_V_per_m2": 3.09, "asymmetry": 0.66, "isotope": "67Zn", "quadrupole_coupling_size_MHz": 9.13, "highest_NQR_line_MHz": 2.55}, "Zn2": {"Vzz_1e21_V_per_m2": -2.84, "asymmetry": 0.42, "isotope": "67Zn", "quadrupole_coupling_size_MHz": 8.37, "highest_NQR_line_MHz": 2.43}, "Zn3": {"Vzz_1e21_V_per_m2": -1.57, "asymmetry": 0.88, "isotope": "67Zn", "quadrupole_coupling_size_MHz": 4.63, "highest_NQR_line_MHz": 1.25}}}, "ground_state": {"method": "r²SCAN", "program": "our DFT code", "energy_above_hull_meV_per_atom": 7, "magnetic_order": "none"}, "notes_on_the_results": {"notes": ["At Pd, Zn1, Zn2 and Zn3, a coarser mesh of k-points may change the gradient by up to a quarter, or by 0.04 × 10²¹ V/m² where it is small.", "Where the asymmetry is near 1, Vzz's sign and axis say little."]}, "run_times": {"this_property": ["Our DFT code, r²SCAN single point with electric field gradients, 2 runs (19 atoms): 18 s (400 k-points) and 30 s (720 k-points) on 16 vCPUs."]}}